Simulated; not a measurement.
{"formula": "Ba3Bi2(PO4)4", "space_group": "C2/c", "property": "surface energy and band edges", "of": {"face": "(1 1 0)", "termination": "O (out of 3 O), with 2 O (out of 3 O) at 0.31 Å and Ba at 0.62 Å beneath it as cut"}, "method": {"name": "r²SCAN on a slab, with HSE06 for the band edges that are marked so", "program": "dft", "known_error": "In our tests on ten faces, ionisation energies were on average 0.4 eV off in HSE06 and 0.8 in r²SCAN, and up to 1.1 and 1.7 too low (MgO), and seven faces' affinities 0.3 and 0.4 eV off on average, and up to 0.9 and 1.2; the surface energy is untested."}, "notes": ["The band edges are the crystal's own, and leave out the face's states in the gap.", "The cut isn't flat, but goes round some atoms.", "The cut breaks 23.8 Ba–O (2.70 to 3.21 Å) bonds per nm², for the two new faces together.", "The slab is bare and stoichiometric. A learned potential (PET-OMat) chose its cut and starting positions, from which r²SCAN relaxed it, with its middle held. A reconstruction may have been missed.", "The remaining notes are on the crystal's structure and ground state.", "With spin–orbit coupling a gap in r²SCAN is usually too narrow, so it needn't be nearer the real one than the gap without."], "caution": "The crystal's structure or ground state is in some doubt; see the notes after the results.", "structure": {"cell": {"a": 20.474, "b": 8.804, "c": 8.739, "beta": 109.99}, "sites": [["Ba", "4e", 0, 0.0548, 0.25], ["Ba", "8f", 0.2166, 0.0622, 0.7744], ["Bi", "8f", 0.0812, 0.4418, 0.6843], ["P", "8f", 0.1112, 0.2127, 0.9876], ["P", "8f", 0.1447, 0.3061, 0.4508], ["O", "8f", 0.0651, 0.319, 0.4031], ["O", "8f", 0.0737, 0.0889, 0.0467], ["O", "8f", 0.0795, 0.3736, -0.0034], ["O", "8f", 0.0949, 0.1934, 0.7987], ["O", "8f", 0.1695, 0.4263, 0.3517], ["O", "8f", 0.1733, 0.358, 0.6347], ["O", "8f", 0.1708, 0.1485, 0.4386], ["O", "8f", 0.1896, 0.2079, 0.0731]], "relaxed_in": "r²SCAN", "starting_structure": "a measured one from the Crystallography Open Database", "slab": {"atoms": 150, "thickness_A": 24.0, "surface_cell": {"a": 8.74, "b": 11.14, "gamma": 108.3}}}, "values": {"surface_energy_J_per_m2": 0.73, "ionisation_energy_eV": 6.43, "electron_affinity_eV": 1.89, "ionisation_energy_hse06_eV": 7.25, "electron_affinity_hse06_eV": 1.71, "gap_at_face_eV": 3.76, "filled_surface_states_above_valence_top_eV": 0.61, "empty_surface_states_below_conduction_bottom_eV": 0.17, "tensile_surface_stress_averaged_over_directions_N_per_m": 0.3, "outer_atoms_move_out_from_slab_middle_A": {"O": -0.13}}, "ground_state": {"method": "r²SCAN", "program": "dft", "energy_above_hull_meV_per_atom": 0, "magnetic_order": "none"}, "notes_on_the_results": {"notes": ["The values leave out spin–orbit coupling, which takes the crystal's gap from 4.54 to 3.76 eV, and can move both band edges.", "The remaining notes are on the crystal's structure and ground state.", "The ground state's band edges weren't searched for again with spin–orbit coupling, so its gap with that may be too wide.", "Without spin–orbit coupling, a wide gap in r²SCAN of an oxide of Bi is typically within about 10% of the measured edge of absorption."]}, "run_times": {"this_property": ["The learned potential PET-OMat, first guess at the structure, which DFT may not use (50 atoms): 12 s on 4 vCPUs (AMD EPYC).", "The learned potential PET-OMat, screening and relaxations of candidate slabs, 4 runs: from 4.5 min (at most 128 atoms, 1 face) to 19 min (at most 200 atoms, 6 faces) on 16 vCPUs (AMD EPYC), summing to 41 min.", "r²SCAN relaxation in a fixed cell, 10 runs (4 k-points, cell with vacuum): from 48 s (100 atoms, 8 steps) to 3.4 min (150 atoms, 17 steps) on 16 vCPUs (AMD EPYC), summing to 16 min.", "r²SCAN single point, 17 runs: from 12 s (50 atoms, 18 k-points) to 1.9 min (150 atoms, 6 k-points, cell with vacuum) on 16 vCPUs (AMD EPYC), summing to 14 min.", "r²SCAN single point with band energies, 6 runs: from 11 s (50 atoms, 12 k-points, bands at 1 k-point) to 3.8 min (150 atoms, 6 k-points, bands at 17 k-points, cell with vacuum) on 16 vCPUs (AMD EPYC), summing to 18 min.", "r²SCAN single point with band energies (50 atoms, 9 k-points, bands at 1 k-point): 26 s on 4 vCPUs (AMD EPYC).", "HSE06 single point with band energies (50 atoms, 9 k-points, bands at 2 k-points): 29 s on 16 vCPUs (AMD EPYC).", "HSE06 single point, 4 runs (100 atoms, 4 k-points, cell with vacuum): 2.0 to 3.5 min each on 16 vCPUs (AMD EPYC), summing to 12 min.", "Together these used 27 vCPU-hours.", "These runs were for 5 cuts of its faces together."]}}